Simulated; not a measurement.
{"formula": "Ca2AlTaO6", "space_group": "P2_1/c", "property": "the electronic and static permittivities, Born charges and optical vibrations at Γ", "method": {"name": "the dielectric response, starting from the crystal as relaxed in PBE0", "program": "our DFT code", "run_in": "PBE0", "by_quantity": ["birefringence: PBE0, of the electrons alone, at long wavelengths; in size", "refractive index: PBE0, of the electrons alone, at long wavelengths"], "in_general": "Perturbation theory gives the electronic permittivity and, except in most magnets, the Born charges. Where it can't take the ground state's functional, another stands in. Harmonic vibrations give the ions' part. Against measurements, r²SCAN's electronic permittivity was typically 5% off (HSE06's 2%), at worst 31% high or 66% low, and the top frequency 3%. Across 120 crystals, r²SCAN's static permittivity was typically 4% off below 20, and 21% above. Our DFT code gives the electrons' response and force constants. A repeat uses VASP. Our own scripts take slopes where runs give only forces or Berry phases, impose symmetry and sum rules, find the modes, and apply Gonze and Lee's formulas.", "caveats": ["Our DFT code calculated the response to a field and the vibrations at Γ by perturbation theory in PBE0, for the relaxed crystal. The force constants come from a coarser k-mesh than usual, and are corrected by the change that r²SCAN shows between the two. The field's k-mesh was a little too coarse. So the response is corrected by two thirds of the change that r²SCAN shows from that mesh to a converged one, since HSE06's electronic permittivity changed by about that share in our tests.", "Those differ slightly, which adds to the error of any difference between the runs, and can by itself fail a check."]}, "values": {"electronic_permittivity": 3.79, "static_permittivity": 21.7, "refractive_index": 1.947, "birefringence": 0.012, "lowest_optical_vibration_at_Γ_in_cm⁻¹": 106, "highest_vibration_at_Γ_without_the_longitudinal_shift_in_cm⁻¹": 861, "highest_vibration_at_Γ_with_the_longitudinal_shift_in_cm⁻¹": 861}, "structure": {"cell": {"a": 5.36, "b": 5.423, "c": 9.297, "beta": 125.08}, "sites": [["Ca", "4e", 0.2417, 0.0353, 0.749], ["Al", "2a", 0, 0, 0], ["Ta", "2d", 0.5, 0, 0.5], ["O", "4e", 0.1716, 0.2172, 0.4631], ["O", "4e", 0.2455, 0.7097, 0.4625], ["O", "4e", 0.3168, 0.0164, 0.2456]], "relaxed_in": "PBE0", "starting_structure": "a calculated one from the Open Quantum Materials Database"}, "notes_on_the_results": {"notes": ["Our DFT code calculated the response to a field and the vibrations at Γ by perturbation theory in PBE0, for the relaxed crystal. The force constants come from a coarser k-mesh than usual, and are corrected by the change that r²SCAN shows between the two. The field's k-mesh was a little too coarse. So the response is corrected by two thirds of the change that r²SCAN shows from that mesh to a converged one, since HSE06's electronic permittivity changed by about that share in our tests. Uncorrected, its mean is 3.76.", "Electronic permittivity ε∞, with the ions held: 3.79 along b, and from 3.77 to 3.82 in the plane of a and c, with a mean of 3.79. Well below the gap and above the vibrations, the mean gives a refractive index of 1.947, and the birefringence is 0.012.", "Born charges in e, as means over directions: Ca +2.45, Al +3.77, Ta +6.06, O1 −2.45 (principal values −3.67, −1.84 and −1.83), O2 −2.46 (principal values −3.73, −1.84 and −1.80), O3 −2.45 (principal values −3.69, −1.91 and −1.76).", "Static permittivity, with the ions free and the cell held: 22.1 along b, and from 20.6 to 22.5 in the plane of a and c, with a mean of 21.7. Of the 18.0 that the ions add to the mean, 2.79 comes from the vibration at 273 cm⁻¹ (kinetic energy 62% O and 31% Ta), 2.43 from that at 272 cm⁻¹ (59% O and 30% Ta) and 2.02 from that at 281 cm⁻¹ (71% O and 20% Ta). The lowest vibration that adds 0.1 or more is at 109 cm⁻¹ (67% Ta and 25% Ca), and adds 0.14. The polar vibrations' mean frequency, weighted by what each adds and taken over inverse squares, is 242 cm⁻¹.", "Optical vibrations at Γ, without the longitudinal shift, run from 106 to 861 cm⁻¹, and number 57. The lowest one's kinetic energy is 68% Ta, 20% Ca and 10% O, and the highest one's 100% O. With the field that a long polar wave brings, the polar vibrations reach 800 cm⁻¹ at most, so the highest frequency is still the 861 of one that isn't polar."]}, "run_times": {"this_calculation": ["Our DFT code, PBE0 DFPT Γ-point phonons with their ground state (20 atoms, 18 k-points): 16 min on 16 vCPUs (AMD EPYC).", "Our DFT code, r²SCAN DFPT Γ-point phonons with their ground state, 2 runs (20 atoms): 12 s (18 k-points) and 20 s (36 k-points) on 16 vCPUs (AMD EPYC).", "Our DFT code, PBE0 single point (20 atoms, 12 k-points): 7 s on 16 vCPUs (AMD EPYC).", "Our DFT code, PBE0 DFPT permittivity and Born charges with their ground state (20 atoms, 12 k-points): 2.0 min on 16 vCPUs (AMD EPYC).", "Our DFT code, r²SCAN DFPT permittivity and Born charges with their ground state (20 atoms, 12 k-points): 18 s on 16 vCPUs (AMD EPYC).", "Our DFT code, r²SCAN DFPT permittivity and Born charges with their ground state (20 atoms, 36 k-points, further k-points of its own for the field's response): 21 s on 16 vCPUs (Intel Xeon).", "Together these used 5.1 vCPU-hours."]}}